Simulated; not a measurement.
{"formula": "BaCuSn2", "space_group": "Cmcm", "property": "surface energy and work function", "of": {"face": "(0 0 1)", "termination": "BaCuSn2, with BaCuSn2 at 2.34 Å beneath it as cut"}, "method": {"name": "r²SCAN on a slab", "program": "dft", "known_error": "In our r²SCAN tests, work functions were 0.2 eV too low on average and up to 0.7 (37 faces of 16 crystals), and five elements' mean surface energies within 21% of measurement; compounds' are untested."}, "notes": ["The surface stress is rough: in our test on one face of a metal, it went from 0.8 to 1.9 N/m with the mesh and the thickness.", "The cut breaks 12.8 Ba–Sn (3.60 to 3.61 Å), 8.5 Ba–Cu (3.63 Å), 6.4 Sn–Sn (2.88 to 3.36 Å) and 4.3 Cu–Sn (2.70 Å) bonds per nm², for the two new faces together.", "The slab is bare and stoichiometric. A learned potential (PET-OMat) chose its cut and starting positions, from which r²SCAN relaxed it. A reconstruction may have been missed, and no other thickness was tried.", "The values leave out spin–orbit coupling."], "values": {"surface_energy_J_per_m2": 0.71, "work_function_eV": 3.62, "tensile_surface_stress_averaged_over_directions_N_per_m": 1.5, "outer_atoms_move_out_from_slab_middle_A": {"Ba": 0.18, "Cu": -0.25, "Sn": {"least": -0.04, "greatest": 0.16}}}, "structure": {"cell": {"a": 4.832, "b": 19.423, "c": 4.672}, "sites": [["Ba", "4c", 0, 0.109, 0.25], ["Cu", "4c", 0, 0.3204, 0.25], ["Sn", "4c", 0, 0.4568, 0.25], ["Sn", "4c", 0, 0.7491, 0.25]], "relaxed_in": "r²SCAN", "starting_structure": "a calculated one from the Materials Project", "slab": {"atoms": 24, "thickness_A": 14.0, "surface_cell": {"a": 4.83, "b": 10.01, "gamma": 76.0}}}, "ground_state": {"method": "r²SCAN", "program": "dft", "energy_above_hull_meV_per_atom": 25, "magnetic_order": "none"}, "run_times": {"this_property": ["The learned potential PET-OMat, first guess at the structure, which DFT may not use (8 atoms): 6 s on 4 vCPUs (Intel Xeon).", "The learned potential PET-OMat, screening and relaxations of candidate slabs, 3 runs (at most 112 atoms): from 30 s (1 face) to 2.0 min (13 faces) on 16 vCPUs, summing to 3.1 min.", "r²SCAN relaxation in a fixed cell, 4 runs (cell with vacuum): from 29 s (16 atoms, 64 k-points, 5 steps) to 83 s (24 atoms, 32 k-points, 7 steps) on 16 vCPUs (AMD EPYC), summing to 3.7 min.", "r²SCAN single point, 8 runs: from 27 s (8 atoms, 1,008 k-points) to 76 s (32 atoms, 81 k-points, cell with vacuum) on 16 vCPUs (AMD EPYC), summing to 5.7 min.", "Together these used 3.3 vCPU-hours.", "These runs were for 4 cuts of its faces together."]}}